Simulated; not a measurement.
{"title": "Selective deposition: the packing of a layer of ethanedithiol [1,2-ethanedithiol] on bare TiN(100)", "series": [{"series": "Selective deposition: a layer of ethanedithiol [1,2-ethanedithiol] on each surface", "what_changes": "the surface"}, {"series": "Selective deposition: a layer of each inhibitor on bare TiN(100)", "what_changes": "the inhibitor"}], "layer": "a layer of C₂H₅S₂ from ethanedithiol, held by S–Ti bonds", "equation": "ethanedithiol → C₂H₅S₂* + ½ H₂", "notation": "A star marks what is bound to the surface.", "method": {"slab": "The slab was cut from the bulk crystal, with 4 atomic layers. The lowest 2 are held at the bulk's places. Its pattern was then repeated in a wider cell. For this record DFT relaxed all but the 80 held atoms of the slab's 160 (Ti₈₀N₈₀), in a periodic cell of 13.36 by 13.36 Å at 90° (1.78 nm²) that is 25 Å high.", "dft": "Plane-wave PAW DFT, with a cutoff of 510 eV (around which the plane waves fade out), a 2×2 mesh of k-points shifted from Γ by 0.5 and 0.5 of a step, Gaussian smearing of 0.2 eV and a dipole correction. Each gas is one molecule in a box, at the same cutoff. Structures were converged on r²SCAN+rVV10's own forces, nearly always to 0.04 eV/Å, and to 0.1 unless a doubt says otherwise, by our optimiser, in which a learned potential only chooses the next point. Each energy is then a single point with a search for lower electronic states, magnetic ones included. The values in optB88-vdW, rev-vdW-DF2 and RPBE are such single points on r²SCAN+rVV10's structures, and not those methods' own minima or saddles. RPBE has no dispersion term, so can put a state that dispersion binds, as it does a large adsorbed molecule, far too high.", "form": "Its form is the product of a first reaction on the clean face: scission of its S–H bond on the face's metal atoms. Our rule on r²SCAN+rVV10's rates picked it as the likeliest to last, of the forms that were calculated. The hydrogen that it leaves on the face is taken to go as H₂, with no barrier calculated. The fragment may well go on to lose more, which this layer leaves out.", "search": "Molecules were added one at a time, from 693 starts in all, which the potential PET-MAD (PET-MAD-S 1.6, learned from r²SCAN without spin), with D3(BJ) added, relaxed and ranked. The molecules could change their sites, and evenly spaced starts were tried too. The best were also annealed from 450 K with a second learned potential. At each listed coverage DFT took a few steps from the best few of each search, and relaxed the lowest. A lower packing may exist.", "lower_forms": "In r²SCAN+rVV10, the search for a precursor's reactions on this layer found the layer with a hole 0.24 eV lower. In r²SCAN+rVV10, the search for a molecule's loss from this layer found the cell with 6 molecules 0.45 eV lower. DFT relaxed each such form, in which molecules or protons have moved. The energies below are the lowest forms', but the structures, their other properties and the run times are the first search's. RPBE wasn't run on all those forms, so some energies lack it."}, "known_errors": ["This method's transition states missed our check against measurements: r²SCAN+rVV10 put 18 of 19, mostly of small molecules on silicon and metals, lower against the gas than experiments do, and was off by 0.38 eV on average (76% of their mean size, or 3.7 decades in a rate at 250 °C), and rev-vdW-DF2 by 0.30 eV (59%). A second check judged r²SCAN+rVV10's mean errors by pass marks that we fixed beforehand. Its measurements are mostly of small molecules, and its desorptions mostly of weakly bound ones, near 200 K. The 55 free-energy barriers to desorption from metals were 22% off, mostly too high, which passes, but is no better than guessing one value for all (rev-vdW-DF2 was 30% off, mostly too low, and misses). Without Au and Ag r²SCAN+rVV10's error is 32%, which would miss. The 31 on bare oxides and graphite were 18% off, which passes (rev-vdW-DF2 was 29% off, and misses). The 20 prefactors of desorption were 1.5 decades off, mostly too high, which only just passes, but is no better than guessing one value for all. The 16 free-energy barriers to a first reaction on metals were 26% off, mostly too low, which misses (rev-vdW-DF2 was 26% off, mostly too low, and misses). The 14 free-energy barriers to a layer's decomposition on metals were 51% off, mostly too high, which misses, and is no better than guessing one value for all (rev-vdW-DF2 was 50% off, and misses). The worst was four times too high, in a perfect layer that left its fragments no free site, and 3 more layers gave no value. The 10 chances that a precursor reacts at a collision were 4.2 decades off, too high in 8, which misses, and is no better than guessing one value for all (rev-vdW-DF2 was 4.0 decades off, too high in 8, and misses). About half of those references are our estimates from the dose that saturates a face, whereas the calculation is for its best site. The 12 chances that H₂ or CH₄ reacts at a collision with a metal were 1.6 decades off, too high in 12, which passes (rev-vdW-DF2 was 1.0 decades off, too high in 10, and passes). The 43 full layers' densities were 27% off, which misses. On metals the outcome was right for 42 of 43 molecules that react on heating, and 18 of 27 that leave whole, which misses. Another 5 of its slowest cases hadn't ended. No rate was checked for a precursor of Mo, Ru or Hf, on a native oxide, or for any precursor on a layer.", "Of 30 random early layers that were searched again, twice as hard and from another seed, 28 (nine on conductors) were compared in r²SCAN+rVV10, as the other two had since been given another form. The full layer's count changed in 10 (36%), by one molecule in seven and by two in three, so its density is rough. At the same coverage the mean energy of adding moved by 0.05 eV on average (4% of its mean size), either way. The first molecule's moved by over 0.1 eV in five, and by 0.69 eV (32%) at most.", "Every molecule takes one form, that of the first on the clean face, and counts only if it lies about as close to the face as that. Later reactions, such as further bonds to the face or cross-links, are left out, as are the barriers to adding each molecule. The cell holds a whole number of molecules, so the density comes in steps of 0.56 per nm². A real layer has disorder and gaps that so small a cell can't show.", "Energies are electronic ones, extrapolated to no smearing, with no zero-point, thermal or entropy terms and no spin–orbit coupling. They hold for this slab and coverage, and the slab's size wasn't varied for this case.", "These are calculated steps on ideal slabs, and no forecast of whether or where a film grows, even where the methods agree. A rule that we built on such steps called 22 of 50 published cases of selective deposition rightly (44%), where always saying “no selectivity” gets 25."], "doubts": ["Some of these results are doubtful; see the notes after them."], "coverages": {"about": "An energy of adding is the equation's, for each molecule that was added since the row before, and is negative where that is favourable. Heights are those of each molecule's top atom above the clean face's four highest heavy atoms. The hidden share and the widest opening (a circle's diameter) are of the molecules' van der Waals spheres, seen from straight above. The spacing is the mean distance to the nearest molecule's foot. Charges are Bader's, for each molecule's largest fragment. All but the energies are r²SCAN+rVV10's.", "in_order": [{"molecules": 0, "per_nm2": 0.0, "dipole_e_Å": -0.25, "work_function_eV": 2.81}, {"molecules": 1, "per_nm2": 0.6, "energy_of_adding_eV": {"r²SCAN+rVV10": -2.02, "rev-vdW-DF2": -1.77, "optB88-vdW": -1.9, "RPBE": -0.74}, "bonds_to_the_face": {"S–Ti": {"for_each_molecule": 2.0, "mean_Å": 2.59}}, "heights_Å": [4.6], "spacing_Å": 13.4, "hidden_share": 0.16, "widest_opening_Å": 12.1, "charge_e": -0.67, "dipole_e_Å": -0.57, "work_function_eV": 3.12}, {"molecules": 2, "per_nm2": 1.1, "bonds_to_the_face": {"S–Ti": {"for_each_molecule": 2.0, "mean_Å": 2.57}}, "heights_Å": [4.5, 4.6], "spacing_Å": 6.5, "hidden_share": 0.32, "widest_opening_Å": 8.7, "charge_e": -0.63, "dipole_e_Å": -0.56, "work_function_eV": 3.1}, {"molecules": 3, "per_nm2": 1.7, "bonds_to_the_face": {"S–Ti": {"for_each_molecule": 2.0, "mean_Å": 2.57}}, "heights_Å": [4.5, 4.6, 4.6], "spacing_Å": 6.6, "hidden_share": 0.49, "widest_opening_Å": 7.1, "charge_e": -0.63, "dipole_e_Å": -0.76, "work_function_eV": 3.29}, {"molecules": 4, "per_nm2": 2.2, "bonds_to_the_face": {"S–Ti": {"for_each_molecule": 2.0, "mean_Å": 2.57}}, "heights_Å": [4.1, 4.4, 4.5, 4.6], "spacing_Å": 5.9, "hidden_share": 0.65, "widest_opening_Å": 4.7, "charge_e": -0.61, "dipole_e_Å": -0.82, "work_function_eV": 3.34}, {"molecules": 5, "per_nm2": 2.8, "bonds_to_the_face": {"S–Ti": {"for_each_molecule": 2.2, "mean_Å": 2.6}}, "heights_Å": [4.0, 4.3, 4.6, 4.6, 4.6], "spacing_Å": 5.1, "hidden_share": 0.81, "widest_opening_Å": 3.9, "charge_e": -0.6, "dipole_e_Å": -0.78, "work_function_eV": 3.29}, {"molecules": 6, "per_nm2": 3.4, "is": "the full layer", "energy_of_adding": "In r²SCAN+rVV10 it's -1.62 eV between the first search's packings, and -2.07 between the lowest forms found. What lowered one of the two cells may lower the other too, so it probably lies between those.", "bonds_to_the_face": {"S–Ti": {"for_each_molecule": 2.0, "mean_Å": 2.58}}, "heights_Å": [4.5, 4.5, 4.5, 4.6, 4.6, 4.6], "spacing_Å": 4.7, "hidden_share": 0.92, "widest_opening_Å": 1.5, "charge_e": -0.6, "dipole_e_Å": -0.59, "work_function_eV": 3.09}, {"molecules": 7, "per_nm2": 3.9, "is": "one more than the full layer", "energy_of_adding": "In r²SCAN+rVV10 it's -0.77 eV between the first search's packings, and -0.32 between the lowest forms found. What lowered one of the two cells may lower the other too, so it probably lies between those.", "bonds_to_the_face": {"S–Ti": {"for_each_molecule": 2.3, "mean_Å": 2.61}}, "heights_Å": [4.3, 4.5, 4.5, 4.5, 4.6, 4.7, 5.5], "spacing_Å": 4.0, "hidden_share": 0.96, "widest_opening_Å": 1.2, "charge_e": -0.58, "dipole_e_Å": -0.75, "work_function_eV": 3.26}]}, "full_layer": {"criterion": "By our own criterion the layer is full once further molecules would each gain over 0.9 eV less than the first, on average. That is, roughly and within bounds of our own, how much more weakly a molecule could bind and still be taken up and stay at 200 °C.", "molecules": 6, "per_nm2": 3.4, "count_by_each_method_among_the_listed_coverages": {"r²SCAN+rVV10": 6, "rev-vdW-DF2": 6, "optB88-vdW": 6, "RPBE": 6}}, "values": [{"quantity": "the energy of adding the first molecule", "eV": {"r²SCAN+rVV10": -2.02, "rev-vdW-DF2": -1.77, "optB88-vdW": -1.9, "RPBE": -0.74}, "agreement": "The slab's 3 methods with dispersion agree on the sign, and span 0.25 eV, or 12% of r²SCAN+rVV10's value. RPBE, without dispersion, has the same sign as r²SCAN+rVV10."}, {"quantity": "the mean energy of adding a molecule, up to the full layer", "eV": {"r²SCAN+rVV10": -2.1, "rev-vdW-DF2": -1.87, "optB88-vdW": -2.05, "RPBE": -0.51}, "agreement": "The slab's 3 methods with dispersion agree on the sign, and span 0.23 eV, or 11% of r²SCAN+rVV10's value. RPBE, without dispersion, has the same sign as r²SCAN+rVV10."}], "notes": ["On a 3×3 mesh of k-points, r²SCAN+rVV10 moves the first molecule's energy by -0.05 eV (3%).", "On a 3×3 mesh of k-points, r²SCAN+rVV10 moves the full layer's mean energy by -0.03 eV (2%).", "optB88-vdW's values are less sure, since the program warned of the cell with 7 molecules (density in vacuum).", "rev-vdW-DF2's values are less sure, since the program warned of the cell with 7 molecules (density in vacuum).", "RPBE's values are less sure, since the program warned of the cell with 7 molecules (density in vacuum)."], "structure": {"about": "The full layer as r²SCAN+rVV10 relaxed it, in Å, without the hydrogens on carbon. The vacuum lies along +z.", "cell_in_the_plane": [[13.36, 0.0], [0.0, 13.36]], "molecules": ["S 6.73 7.19 14.85; C 6.08 5.87 15.93; C 7.03 4.71 16.18; S 7.09 3.57 14.76; H 8.13 2.72 15.17", "S 6.41 0.06 14.90; C 5.77 -1.53 15.50; C 6.84 -2.39 16.14; S 8.21 -2.85 15.01; H 7.95 -4.19 15.07", "S 1.52 4.46 14.83; C 0.92 3.18 15.98; C 1.12 1.74 15.55; S 2.84 1.48 14.96; H 2.80 0.11 15.10", "S 2.04 11.37 14.72; C 2.21 10.17 16.07; C 3.29 9.11 15.92; S 2.85 7.66 14.90; H 1.56 7.55 15.28", "S 12.39 8.55 14.80; C 10.72 8.07 15.34; C 10.60 6.72 16.02; S 11.13 5.30 14.96; H 10.17 4.43 15.35", "S 9.98 1.74 14.87; C 9.68 0.30 15.96; C 10.92 -0.50 16.28; S 11.76 -0.99 14.73; H 12.19 -2.23 15.09"], "atoms_of_the_face_that_they_are_bonded_to": "Ti 2.67 1.37 12.33; Ti 12.05 9.32 12.38; Ti 1.36 10.68 12.39; Ti 6.66 -0.01 12.48; Ti 9.37 1.34 12.42; Ti 2.68 8.03 12.31; Ti 8.01 10.70 12.34; Ti 10.70 12.01 12.32; Ti 1.31 4.02 12.45; Ti 6.67 6.69 12.41; Ti 7.99 4.04 12.33; Ti 10.68 5.35 12.32"}, "notes_on_the_results": {"doubts": ["The program warned of the cell with 7 molecules (density in vacuum)."]}, "run_times": ["search for a layer's packing with the learned potential PET-MAD and D3(BJ), 9 runs (169 to 241 atoms): 346 to 891 s each on 32 vCPUs (Intel Xeon).", "r²SCAN+rVV10 relaxation, with the learned potential PET-MAD choosing the steps, 3 runs (160 to 205 atoms): 111 to 1,918 s each on 16 vCPUs (AMD EPYC, Intel Xeon).", "r²SCAN+rVV10 single point, with a search for lower electronic states, 10 runs (160 to 223 atoms): 875 to 4,631 s each on 16 vCPUs (AMD EPYC, Intel Xeon).", "anneals by molecular dynamics, and relaxations with a learned potential, and not DFT, 7 runs (169 to 223 atoms): 132 to 194 s each on one shared H100.", "r²SCAN+rVV10 start of a relaxation, with the learned potential PET-MAD choosing the steps, 35 runs (169 to 223 atoms): 139 to 1,086 s each on 16 vCPUs (AMD EPYC, Intel Xeon).", "r²SCAN+rVV10 relaxation of a molecule in the DFT code, with the learned potential PET-MAD choosing the steps, 2 runs (2 to 10 atoms): 13 to 46 s each on 8 vCPUs (AMD EPYC, Intel Xeon).", "r²SCAN+rVV10 single point of a molecule in the DFT code, with a search for lower electronic states, 2 runs (2 to 10 atoms): 14 to 30 s each on 8 vCPUs (AMD EPYC, Intel Xeon).", "search for a layer's weakest molecule with the learned potential PET-MAD and D3(BJ) (214 atoms): 77 s on 16 vCPUs (AMD EPYC).", "rev-vdW-DF2 single point, with a search for lower electronic states, 9 runs (160 to 223 atoms): 512 to 1,836 s each on 16 vCPUs (AMD EPYC, Intel Xeon).", "optB88-vdW single point, with a search for lower electronic states, 9 runs (160 to 223 atoms): 431 to 1,811 s each on 16 vCPUs (AMD EPYC, Intel Xeon).", "RPBE single point, with a search for lower electronic states, 9 runs (160 to 223 atoms): 353 to 1,264 s each on 16 vCPUs (AMD EPYC, Intel Xeon).", "rev-vdW-DF2 single point of a molecule in the DFT code, with a search for lower electronic states, 2 runs (2 to 10 atoms): 14 to 63 s each on 8 vCPUs (AMD EPYC, Intel Xeon).", "optB88-vdW single point of a molecule in the DFT code, with a search for lower electronic states, 2 runs (2 to 10 atoms): 14 to 63 s each on 8 vCPUs (AMD EPYC, Intel Xeon).", "RPBE single point of a molecule in the DFT code, with a search for lower electronic states, 2 runs (2 to 10 atoms): 7 to 31 s each on 8 vCPUs (AMD EPYC, Intel Xeon).", "r²SCAN+rVV10 single point, with a search for lower electronic states, 3 runs (160 to 214 atoms): 639 to 1,040 s each on 32 vCPUs (AMD EPYC)."]}